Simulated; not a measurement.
{"formula": "Tl3TaS4", "space_group": "I-43m", "property": "the gap, split-off energies, and Rashba and valley splittings of an insulator", "method": {"name": "a study of the band edges with spin–orbit coupling, starting from the crystal as relaxed in r²SCAN+rVV10", "program": "dft", "settings": {"functional": "r2SCAN"}, "run_in": "r²SCAN with spin–orbit coupling", "as_run": ["The DFT code calculated the crystal again in r²SCAN with spin–orbit coupling, self-consistently and with no atom moved."], "in_general": "The DFT code finds the band edges self-consistently with spin–orbit coupling, on the ground state's structure. A Rashba or other linear coefficient is half the slope at which the spins' branches part, from where time reversal joins them. In r²SCAN, split-off energies lie typically 5% under the measurements in Carrier and Wei (arXiv:cond-mat/0403409). One giant Rashba splitting matches Sakano's photoemission (arXiv:1205.3005). The gaps are too narrow. The DFT code gives the levels and spins. Our own scripts take their differences and slopes, and take the crystal field out of a split-off energy by Hopfield's model."}, "notes": ["The DFT code calculated the crystal again in r²SCAN with spin–orbit coupling, self-consistently and with no atom moved."], "values": {"band_gap_with_spin–orbit_coupling_in_r²SCAN_in_eV": 2.28, "split-off_energy_of_the_valence_edge_in_r²SCAN_in_eV": null, "spin_splitting_at_the_valence_edge_in_r²SCAN_in_meV": 10, "linear_coefficient_of_the_valence_edge's_spin_splitting_in_r²SCAN_in_eV_Å": 0.2, "share_of_Rashba's_pattern_in_the_valence_edge's_spins_in_r²SCAN_in_%": 57, "share_of_the_valence_edge's_spins_on_one_axis_in_r²SCAN_in_%": 100, "overall_share_of_the_valence_edge's_spins_on_one_axis_in_r²SCAN_in_%": 33, "split-off_energy_of_the_conduction_edge_in_r²SCAN_in_eV": 0.627, "spin_splitting_at_the_conduction_edge_in_r²SCAN_in_meV": 0, "linear_coefficient_of_the_conduction_edge's_spin_splitting_in_r²SCAN_in_eV_Å": 0, "share_of_Rashba's_pattern_in_the_conduction_edge's_spins_in_r²SCAN_in_%": 0, "share_of_the_conduction_edge's_spins_on_one_axis_in_r²SCAN_in_%": null, "overall_share_of_the_conduction_edge's_spins_on_one_axis_in_r²SCAN_in_%": null, "valley_splitting_of_the_valence_edge_in_r²SCAN_in_meV": 0}, "structure": {"cell": {"a": 7.652}, "sites": [["Tl", "6b", 0, 0.5, 0.5], ["Ta", "2a", 0, 0, 0], ["S", "8c", 0.1718, 0.1718, 0.1718]], "relaxed_in": "r²SCAN+rVV10", "starting_structure": "a measured one from the Crystallography Open Database"}, "notes_on_the_results": {"notes": ["Band gap with the coupling: 2.28 eV, indirect, from a point near k = (0.48, 0.48, 0) to H, against 2.85 eV without it. Here k is in the reciprocal axes of the conventional cell.", "Without the coupling, the conduction edge at H is a threefold level. With it, the edge there is twofold, counting spins, and a fourfold level lies 627 meV higher, which is the split-off energy.", "Without the coupling, the valence edge isn't a threefold level that lies clear of the other bands, so it gets no split-off energy.", "Spins at the valence edge: the band's two branches lie 9.5 meV apart. The edge lies 0.024 Å⁻¹ from N, where time reversal makes them meet, and under 1 meV higher than the band there. Near N they part by 2αk, with a linear coefficient α of 0.20 eV Å along [1 1 0] and next to nothing across it. The spins keep mostly to one axis, along [1 −1 0]. Their component along it makes up 100% of their squared length, with each direction of k weighted by its splitting squared. By the same measure, Rashba's pattern makes up 57%. The points that are equivalent to it, or nearly, have other axes, and over them all the share is 33%.", "Spins at the conduction edge: the band's two branches lie within 1 meV of each other. Near H they have no splitting that is linear in k, or one with a coefficient under 0.05 eV Å."]}, "run_times": {"this_calculation": ["r²SCAN single point, 2 runs (8 atoms): 9 s (6×6×6 k-mesh) and 11 s (4×4×4 k-mesh) on 4 vCPUs.", "r²SCAN single point with band energies, 3 runs (8 atoms, 4×4×4 k-mesh): from 6 s (bands at 32 k-points) to 16 s (bands at 25 k-points) on 4 vCPUs, summing to 32 s.", "r²SCAN+SOC single point with band energies (8 atoms, 4×4×4 k-mesh, with a search for the band edges over many further k-points): 22 s on 16 vCPUs (AMD EPYC).", "Together these used 9.3 vCPU-minutes."]}}